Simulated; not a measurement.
{"formula": "Ba4Sc3O10", "space_group": "I4/mmm", "property": "relaxed structure and formation energy", "method": {"name": "r²SCAN", "program": "dft", "known_error": "On oxides and halides in our tests, it missed measured formation enthalpies by 0.07 eV per atom and volumes by 1% on average. Its competing phases and elements may have used any of our builds. Put on one zero, their energies agreed within 0.13 meV per atom in nine of ten, but about one magnetic run in fifty ended in another state."}, "notes": ["A learned potential took the relaxation's first steps, and DFT finished it. No distortion of lower symmetry was looked for, except any that an order of spins or orbitals brings, so the crystal may be unstable against one.", "The hull is built from a list of measured and predicted phases of these elements, in the same method. Most of those were relaxed by a learned potential and then loosely by DFT, which in a few left the potential's cell as it was.", "In our tests the cohesive energies of 22 transition metals missed by 0.4 eV per atom on average, and a compound carries its elements' errors in proportion.", "The states at the Fermi level are averaged over about 0.1 eV.", "A label such as Ba1 counts that element's sites, in the structure's order.", "The formation energy is relative to bcc Ba, hcp Sc (ferromagnetic in r²SCAN, unlike the real metal; the moments lower that metal by about 40 meV per Sc atom) and O₂ molecules.", "Our list of phases has no other structure of this formula, so none was compared.", "r²SCAN can give a metal moments that are too large, or that the real one lacks, and can choose the wrong order."], "caution": "Some of these results are doubtful; see the notes after them.", "structure": {"cell": {"a": 4.181, "c": 29.993}, "sites": [["Ba", "4e", 0, 0, 0.2984], ["Ba", "4e", 0, 0, 0.4311], ["Sc", "2a", 0, 0, 0], ["Sc", "4e", 0, 0, 0.1392], ["O", "4c", 0, 0.5, 0], ["O", "4e", 0, 0, 0.0698], ["O", "4e", 0, 0, 0.2098], ["O", "8g", 0, 0.5, 0.1392]], "relaxed_in": "r²SCAN", "before_relaxation": {"source": "a calculated one from the Alexandria database", "space_group": "I4/mmm", "cell": {"a": 4.217, "c": 30.368}, "sites": [["Ba", "4e", 0, 0, 0.2984], ["Ba", "4e", 0, 0, 0.4312], ["Sc", "2a", 0, 0, 0], ["Sc", "4e", 0, 0, 0.139], ["O", "4c", 0, 0.5, 0], ["O", "4e", 0, 0, 0.0696], ["O", "4e", 0, 0, 0.2096], ["O", "8g", 0, 0.5, 0.1391]]}}, "values": {"formation_energy_eV_per_atom": -3.029, "energy_above_hull_meV_per_atom": 91, "cohesive_energy_eV_per_atom": 5.89, "band_gap_eV": 0.0, "states_at_fermi_level_per_eV_per_atom": 0.64, "unenhanced_sommerfeld_coefficient_mJ_per_K2_per_mol_of_atoms": 1.51, "density_g_per_cm3": 5.35, "volume_Å3_per_atom": 15.42, "magnetic_order": "ferromagnetic", "kind_of_order_is_decided_in_this_method": false, "net_moment_μB_per_formula_unit": 3.0, "dimensions_of_bonding": 3, "is_polar": false, "nearest_neighbours_Å": {"Sc–O": 2.08, "Ba–O": 2.66}, "neighbours": {"Ba1": "9 O (1 at 2.66, 4 at 2.80 and 4 at 2.97 Å)", "Ba2": "12 O (4 at 2.94, 4 at 2.96 and 4 at 2.97 Å) [BaO₁₂ cuboctahedron]", "Sc1 and Sc2": "6 O at 2.08 to 2.12 Å [ScO₆ octahedron]", "O1, O2 and O4": "2 Sc at 2.08 to 2.09 Å (180° apart) and 4 Ba at 2.80 to 2.97 Å", "O3": "1 Sc at 2.12 Å and 5 Ba (1 at 2.66 and 4 at 2.97 Å)"}, "shortest_distances_of_other_pairs_Å": {"Ba–Sc": 3.5, "Ba–Ba": 3.98}, "lowest_mixture_of_other_formulas": [{"formula": "Ba3Sc4O9", "space_group": "R-3", "share_of_atoms": 0.627, "formation_energy_eV_per_atom": -3.522, "structure_is_by_analogy": true}, {"formula": "BaO2", "space_group": "I4/mmm", "share_of_atoms": 0.265, "formation_energy_eV_per_atom": -2.087, "structure_is_from": "the Materials Project"}, {"formula": "Ba3Sc2O6", "space_group": "I4/mmm", "share_of_atoms": 0.108, "formation_energy_eV_per_atom": -3.325, "structure_is_from": "OQMD"}], "energy_above_that_mixture_meV_per_atom": 91}, "notes_on_the_results": {"notes": ["Through its 9 O, Ba1 shares faces with 5 Ba and 4 Sc, edges with 4 Ba, and corners with 8 Ba and 1 Sc. Through its 12 O, Ba2 shares faces with 6 Ba and 8 Sc, and corners with 12 Ba. Through its 6 O, Sc1 shares faces with 8 Ba, and corners with 6 Sc (Sc–O–Sc 180°). Through its 6 O, Sc2 shares faces with 8 Ba, and corners with 1 Ba and 5 Sc (Sc–O–Sc 180°).", "The magnetic order is undecided, since the lowest states are too close to rank with confidence.", "The crystal's carriers and moments are those of holes in its anions' p bands. A functional without exact exchange spreads such holes too far, and so can a hybrid on the same symmetric structure. A real crystal would probably trap them, on single anions or in bonds between two, and not be a magnetic metal."]}, "run_times": {"relaxation_and_ground_state": ["The learned potential PET-MAD, first guess at the structure, which DFT may not use (17 atoms): 15 s on 4 vCPUs (AMD EPYC).", "r²SCAN single point, 8 runs (17 atoms): from 7 s (49 k-points, spin-polarised) to 1.9 min (324 k-points, spin-polarised) on 4 vCPUs, summing to 4.7 min.", "r²SCAN single point, 8 runs (spin-polarised): from 10 s (34 atoms, 50 k-points, light settings) to 69 s (34 atoms, 162 k-points) on 16 vCPUs, summing to 3.6 min.", "r²SCAN relaxation, 2 runs (17 atoms, 243 k-points, spin-polarised, 5 steps): 15 to 18 s each on 16 vCPUs (AMD EPYC).", "r²SCAN single point, 8 runs (spin-polarised, light settings): from 35 s to 4.4 min (both of those: 17 atoms, 81 k-points) on 4 vCPUs, summing to 14 min.", "r²SCAN single point, 16 runs (34 atoms, 50 k-points, spin-polarised, light settings): 20 s to 2.6 min each on 16 vCPUs, summing to 20 min.", "r²SCAN single point (34 atoms, 50 k-points, spin-polarised, light settings): 6 s on one H100 GPU.", "r²SCAN single point with band energies (17 atoms, 324 k-points, bands at 106 k-points, spin-polarised): 3 s on one H100 GPU.", "r²SCAN single point with band energies (17 atoms, 324 k-points, bands at 3 k-points, spin-polarised): 39 s on 4 vCPUs (AMD EPYC).", "Together these used 7.7 vCPU-hours and 10 s of an H100."]}}